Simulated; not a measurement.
{"formula": "Mo2N", "space_group": "I4_1/amd", "property": "a first look at the mean thermal expansion and, from orthorhombic up, each axis's", "method": {"name": "quasi-harmonic phonons in a learned potential, starting from the crystal as relaxed in r²SCAN", "program": "the learned potential PET-OMAD", "settings": {"potential": "PET-OMAD"}, "in_general": "The potential, not DFT, relaxes the crystal, whose phonons are calculated with it pulled and pushed. Grüneisen's relation gives the expansion, at the volume of 0 K. A potential's phonons can change erratically with strain. Which axis expands most is often wrong. The potential gives the forces and stresses. Our own scripts relax the crystal and take its compliance and force constants by finite differences, phonopy interpolates those, and the scripts sum over the modes."}, "caution": "Some of these results are doubtful; see the notes after them.", "values": {"mean_linear_thermal_expansion_at_300_K_by_a_learned_potential_in_10⁻⁶/K": null, "mean_linear_thermal_expansion_from_300_to_1000_K_by_a_learned_potential_in_10⁻⁶/K": null, "mean_Grüneisen_parameter_at_300_K_by_a_learned_potential": null, "thermal_pressure_coefficient_at_300_K_by_a_learned_potential_in_MPa/K": null, "Reuss_bulk_modulus_at_300_K_by_a_learned_potential_in_GPa": null, "heat_capacity_at_constant_pressure_at_300_K_by_a_learned_potential_in_J/(K·mol_of_atoms)": null, "thermal_expansion_along_a_at_300_K_by_a_learned_potential_in_10⁻⁶/K": null, "thermal_expansion_along_b_at_300_K_by_a_learned_potential_in_10⁻⁶/K": null, "thermal_expansion_along_c_at_300_K_by_a_learned_potential_in_10⁻⁶/K": null}, "structure": {"origin_choice": 2, "cell": {"a": 4.256, "c": 7.922}, "sites": [["Mo", "8e", 0, 0.25, 0.1386], ["N", "4a", 0, 0.75, 0.125]], "relaxed_in": "r²SCAN", "starting_structure": "a measured one from the Crystallography Open Database"}, "notes_on_the_results": {"notes": ["Thermal expansion, quasi-harmonic to first order, in the learned potential PET-OMAD, which learned PBEsol: not settled, since on a structure that the potential relaxed and DFT didn't, the crystal's phonons, averaged over its pulls and pushes, have an imaginary mode of 69i cm⁻¹ at q = (0.03, 0.03, 0), which has 94% of its kinetic energy on Mo. It may be unstable, or turn so under a slight strain, but a potential can also invent such a mode. Here q is in the reciprocal axes of the conventional cell."]}, "run_times": {"this_calculation": ["The learned potential PET-OMAD, relaxation (6 atoms): 8 s on 4 vCPUs (AMD EPYC).", "The learned potential PET-OMAD, relaxation, and quasi-harmonic phonons in supercells (6-atom unit cell): 67 s on 4 vCPUs (AMD EPYC).", "Together these used 5.0 vCPU-minutes."]}}